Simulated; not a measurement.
{"formula": "SrGe2F6", "space_group": "C2/m", "property": "surface energy and band edges", "of": {"face": "(1 1 0)", "terminations": ["F, with Sr at 0.78 Å beneath it as cut", "F, with Ge at 0.94 Å beneath it as cut"]}, "method": {"name": "r²SCAN+rVV10 on a slab, with HSE06 for the band edges that are marked so", "program": "dft", "known_error": "In our tests on ten faces, ionisation energies were on average 0.4 eV off in HSE06 and 0.8 in r²SCAN, and up to 1.1 and 1.7 too low (MgO), and seven faces' affinities 0.3 and 0.4 eV off on average, and up to 0.9 and 1.2; the surface energy is untested."}, "notes": ["The cut parts a slightly buckled plane of atoms, and a face that ends in the whole plane can have very different values.", "The cut breaks 7.7 Sr–F (2.48 Å) and 3.8 Ge–F (1.92 Å) bonds per nm², for the two new faces together.", "The slab's two sides differ, so its energy and stress are their means, and any pair of numbers is in the order of the terminations.", "The slab is bare and stoichiometric. A learned potential (PET-OMat) chose its cut and starting positions, from which r²SCAN+rVV10 relaxed it, with its middle held. A reconstruction may have been missed.", "The remaining notes are on the crystal's structure and ground state.", "The gap of a halide in r²SCAN+rVV10 is typically 25 to 35% too narrow, by our tests."], "caution": "Some of these results are doubtful; see the notes after them.", "structure": {"cell": {"a": 9.861, "b": 6.725, "c": 4.412, "beta": 79.77}, "sites": [["Sr", "2a", 0, 0, 0], ["Ge", "4i", 0.3339, 0, 0.4411], ["F", "4i", 0.1417, 0, 0.4185], ["F", "8j", 0.1388, 0.3026, 0.8517]], "relaxed_in": "r²SCAN+rVV10", "starting_structure": "a calculated one from the Alexandria database", "slab": {"atoms": 36, "thickness_A": 22.1, "surface_cell": {"a": 4.41, "b": 5.97, "gamma": 98.4}}}, "values": {"mean_surface_energy_J_per_m2": null, "ionisation_energy_eV": [5.74, 6.51], "electron_affinity_eV": [1.55, 2.32], "ionisation_energy_hse06_eV": [6.19, 6.86], "electron_affinity_hse06_eV": [1.21, 1.88], "mean_tensile_surface_stress_averaged_over_directions_N_per_m": 0.6, "outer_atoms_move_out_from_slab_middle_A": [{"F": 0.02}, {"F": -1.13}]}, "ground_state": {"method": "r²SCAN+rVV10", "program": "dft", "energy_above_hull_meV_per_atom": 96, "magnetic_order": "none"}, "notes_on_the_results": {"notes": ["Relaxed in a learned potential, the crystal would itself distort in this face's cell. That may have lowered the surface energy by up to 0.14 J/m², so it isn't given as a value. The slab's free planes may have distorted too, so its other values are less sure.", "Relaxing forms new Ge–F bonds of 2.00 Å in place of severed ones.", "It moves F atoms by up to 2.5 Å, so the values are of a face that has rearranged, and may no longer end as it was cut.", "Another cut of this face, which the learned potential puts about as low or lower, wasn't calculated to the end or failed a check.", "The remaining notes are on the crystal's structure and ground state.", "The crystal's relaxation moved far from the starting structure.", "The crystal's strongest bonds, judged by their lengths, formed layers before its relaxation, and now form a three-dimensional network."]}, "run_times": {"this_property": ["The learned potential PET-OMat, first guess at the structure, which DFT may not use (9 atoms): 12 s on 4 vCPUs (AMD EPYC).", "The learned potential PET-OMat, screening and relaxations of candidate slabs, 3 runs (at most 128 atoms): from 92 s (1 face) to 12 min (14 faces) on 16 vCPUs (AMD EPYC), summing to 19 min.", "r²SCAN+rVV10 relaxation in a fixed cell, 8 runs (cell with vacuum): from 13 s (27 atoms, 9 k-points, 7 steps) to 1.9 min (72 atoms, 8 k-points, 15 steps) on 16 vCPUs (AMD EPYC), summing to 5.4 min.", "r²SCAN+rVV10 single point, 6 runs: from 7 s (9 atoms, 100 k-points) to 23 s (27 atoms, 9 k-points, cell with vacuum) on 4 vCPUs (AMD EPYC), summing to 84 s.", "r²SCAN+rVV10 single point, 10 runs: from 8 s (18 atoms, 50 k-points) to 36 s (72 atoms, 10 k-points, cell with vacuum) on 16 vCPUs (AMD EPYC), summing to 3.3 min.", "r²SCAN+rVV10 single point with band energies, 4 runs (cell with vacuum): from 27 s (45 atoms, 9 k-points, bands at 13 k-points) to 91 s (72 atoms, 10 k-points, bands at 26 k-points) on 16 vCPUs (AMD EPYC), summing to 3.9 min.", "r²SCAN+rVV10 single point with band energies, 2 runs (9 atoms, bands at 1 k-point): 6 s (45 k-points) and 6 s (50 k-points) on 4 vCPUs (AMD EPYC).", "HSE06 single point with band energies (9 atoms, 45 k-points, bands at 6 k-points): 12 s on 16 vCPUs (AMD EPYC).", "HSE06 single point, 3 runs (27 atoms, cell with vacuum): from 19 s (4 k-points) to 34 s (9 k-points) on 16 vCPUs (AMD EPYC), summing to 82 s.", "Together these used 8.9 vCPU-hours.", "These runs were for 4 cuts of its faces together."]}}